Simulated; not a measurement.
{"formula": "Sr3Ag2Ga4", "space_group": "C2/m", "property": "Bader charges", "method": {"name": "r²SCAN, with Bader's analysis of the density", "program": "our DFT code", "known_error": "In our tests on over 100 crystals, our DFT code's and VASP's mean charges of an element differed by 0.01 e in the median, and by about 0.3 e at most, in perchlorates, where our DFT code's match a calculation with all the electrons."}, "notes": ["A Bader charge is not an oxidation state: in a salt it's usually smaller, and in an alloy it also counts how the atoms share the space.", "Our own script averages the atoms' charges, and gives any maximum of the density on a bond between two like atoms of a non-metal or metalloid to those atoms.", "Electrons between the atoms, as in an electride, count as an atom's unless the density has a maximum there."], "values": {"mean_charges_e": {"Sr": 1.37, "Ag": -0.81, "Ga": -0.63}, "mean_basin_volumes_Å3": {"Sr": 19.9, "Ag": 29.2, "Ga": 27.6}}, "structure": {"cell": {"a": 11.6, "b": 4.556, "c": 9.03, "beta": 106.73}, "sites": [["Sr", "2a", 0, 0, 0], ["Sr", "4i", 0.3251, 0, 0.3386], ["Ag", "4i", 0.3956, 0, 0.7264], ["Ga", "4i", 0.0386, 0, 0.3803], ["Ga", "4i", 0.2675, 0, 0.937]], "relaxed_in": "r²SCAN", "starting_structure": "a calculated one from the Alexandria database"}, "ground_state": {"method": "r²SCAN", "program": "our DFT code", "energy_above_hull_meV_per_atom": 52, "magnetic_order": "none"}, "run_times": {"this_property": ["Our DFT code, r²SCAN single point with Bader charges (9 atoms, 480 k-points): 15 s on 16 vCPUs (AMD EPYC)."]}}